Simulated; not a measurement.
{"formula": "KNa2FeH6", "space_group": "P-1", "property": "effective masses", "method": {"name": "r²SCAN without spin–orbit coupling or phonons, as the bare bands' conductivity masses, averaged over each edge's carriers at 300 K", "program": "The DFT code and BoltzTraP2 26.3.1"}, "notes": ["A carrier's mass is the harmonic mean over directions.", "The distance to the next band is the least at one k-point, among the states within 0.1 eV of the edge.", "The moments are held in their order, which a real crystal may have lost at 300 K. Another order, even of nearly the same energy, can halve or double a heavy mass.", "Values are capped at 50 mₑ. A heavier mass is only rough, and the interpolation's noise can make it far too light.", "The remaining notes are on the crystal's structure and ground state.", "r²SCAN can choose the wrong magnetic order, or give one to a crystal that really has none.", "r²SCAN puts the magnetic metals Cr, Fe and Co too low in energy beside many of their compounds, so this crystal's energy above the hull may be too high."], "caution": "Some of these results are doubtful; see the notes after them.", "structure": {"cell": {"a": 5.309, "b": 5.399, "c": 5.521, "alpha": 63.2, "beta": 63.16, "gamma": 62.08}, "sites": [["K", "1a", 0, 0, 0], ["Na", "2i", 0.264, 0.263, 0.2785], ["Fe", "1h", 0.5, 0.5, 0.5], ["H", "2i", 0.2058, 0.4136, 0.644], ["H", "2i", 0.3296, 0.8033, 0.5707], ["H", "2i", 0.4606, 0.6429, 0.1897]], "relaxed_in": "r²SCAN", "starting_structure": "a calculated one from the Alexandria database"}, "values": {"electron_mass_mₑ": 5.2, "electron_masses_by_direction_mₑ": {"along [1−10]": 1.9, "at 7° from [110]": 25, "at 6° from the normal to the ab plane": "over 50"}, "electron_density_of_states_mass_mₑ": 7.0, "effective_density_of_conduction_states_at_300_K_per_cm3": 4.7e+20, "distance_to_the_next_conduction_band_of_its_spin_eV": 1.09, "hole_mass_mₑ": 50, "hole_masses_by_direction_mₑ": {"at 2° from b": 20, "at 20° from [1−11]": "over 50", "at 16° from the normal to the bc plane": "over 50"}, "hole_density_of_states_mass_mₑ": 24, "effective_density_of_valence_states_at_300_K_per_cm3": 3e+21, "distance_to_the_next_valence_band_of_its_spin_eV": 0.04}, "ground_state": {"method": "r²SCAN", "program": "dft", "energy_above_hull_meV_per_atom": 60, "magnetic_order": "antiferromagnetic"}, "notes_on_the_results": {"notes": ["Electrons: 1.91 mₑ along [1−10], 24.7 at 7° from [110] and 96 at 6° from the normal to the ab plane, with a harmonic mean of 5.21. Their density-of-states mass, with all bands and valleys, is 7.05 mₑ. At the edge's own wavevector, the next band of its spin lies 1.10 eV higher. Among the states within 0.1 eV of the edge, that vertical distance falls to about 1.09 eV.", "Holes: 20.0 mₑ at 2° from b, 180 at 20° from [1−11] and 220 at 16° from the normal to the bc plane, with a harmonic mean of 49.7. Their density-of-states mass, with all bands and valleys, is 24.3 mₑ. At the edge's own wavevector, the next band of its spin lies 0.10 eV lower. Among the states within 0.1 eV of the edge, that vertical distance falls to about 0.04 eV.", "The gap of these bands, 1.26 eV, is well under HSE06's, 3.49, but HSE06 can overstate the gaps of such compounds, so either may be the nearer.", "The magnetic cell is twice as large as the crystal's primitive cell. That folds the bands, so the next band can be the same one, brought from another wavevector.", "The remaining notes are on the crystal's structure and ground state.", "The crystal's relaxation began in space group R-3 with 10 atoms in the primitive cell, and didn't keep that symmetry.", "Without a U, the gap in r²SCAN of a compound with moments on an open d shell can be several times too narrow."], "on_the_method": {"known_error": "We have no test on magnets or on bands as narrow as its electrons' and holes', whose masses depend strongly on the functional, and whose real carriers often hop as small polarons."}}, "run_times": {"this_property": ["r²SCAN single point with band energies, 5 runs (20 atoms, 196 k-points, spin-polarised): from 20 s (bands at 32 k-points) to 73 s (bands at 132 k-points) on 16 vCPUs (Intel Xeon), summing to 3.5 min.", "BoltzTraP2, band interpolation and Boltzmann transport (20 atoms, 6 bands, 427 irreducible k-points): 8 s on 4 vCPUs (AMD EPYC).", "Together these used 57 vCPU-minutes."]}}